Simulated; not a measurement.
{"formula": "Rh2InSi2", "space_group": "I4/mmm", "property": "Bader charges", "method": {"name": "r²SCAN, with Bader's analysis of the density", "program": "our DFT code", "known_error": "In our tests on over 100 crystals, our DFT code's and VASP's mean charges of an element differed by 0.01 e in the median, and by about 0.3 e at most, in perchlorates, where our DFT code's match a calculation with all the electrons."}, "notes": ["A Bader charge is not an oxidation state: in a salt it's usually smaller, and in an alloy it also counts how the atoms share the space.", "Our own script averages the atoms' charges, and gives any maximum of the density on a bond between two like atoms of a non-metal or metalloid to those atoms.", "Electrons between the atoms, as in an electride, count as an atom's unless the density has a maximum there."], "values": {"mean_charges_e": {"Rh": -1.35, "In": 0.55, "Si": 1.08}, "mean_basin_volumes_Å3": {"Rh": 19.8, "In": 18.4, "Si": 10.1}}, "structure": {"cell": {"a": 3.605, "c": 12.056}, "sites": [["Rh", "4e", 0, 0, 0.3779], ["In", "2a", 0, 0, 0], ["Si", "4d", 0, 0.5, 0.25]], "relaxed_in": "r²SCAN", "starting_structure": "a calculated one from the Alexandria database"}, "ground_state": {"method": "r²SCAN", "program": "our DFT code", "energy_above_hull_meV_per_atom": 57, "magnetic_order": "none"}, "run_times": {"this_property": ["Our DFT code, r²SCAN single point with Bader charges (5 atoms, 1,125 k-points): 28 s on 4 vCPUs (Intel Xeon)."]}}